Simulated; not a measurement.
{"formula": "BaSi4O9", "space_group": "P-6c2", "property": "lattice thermal conductivity", "of": {"temperature_K": 600}, "method": {"name": "the phonons' Boltzmann equation with three-phonon, four-phonon and isotope scattering, and wave-like tunnelling between branches, on forces from r²SCAN", "program": "The DFT code, phono3py 4.13 and FourPhonon 1.3, with our own scripts for the force constants", "known_error": "In our test of r²SCAN near 300 K on 44 crystals that are bonded in three dimensions, it lay typically 13% above single crystals' measured values and 50% above polycrystals', and one in ten was off by a factor of 2."}, "notes": ["The crystal is taken as perfectly ordered, and any mixing of its elements on one kind of site, as in a solid solution, would usually lower the conductivity, and greatly if their masses differ widely.", "The conductivity is a mean over directions, for the perfect lattice as it is at 0 K, whether or not that survives to this temperature.", "The force constants were fitted to the forces in 50 randomly displaced supercells, with Born charges found by perturbation theory with r²SCAN.", "The strongest bonds set the cubic forces' share, which says little of a loosely held atom.", "The carriers' medians are weighted by the heat that each mode carries, and that of the free path needn't be the product of the other two. These medians follow whichever modes still carry the heat, so more scattering can raise them.", "The carriers' speed along a direction is only its part that way, and the figures that name no direction are of the mean.", "Branches are counted from the lowest at each wavevector.", "The phonons' mesh has 245 wavevectors, and a listed mode's share of the heat is that of all its equivalent wavevectors together. The modes nearest Γ also stand for the longer waves that the mesh misses, so their shares, and those of the lowest frequencies, depend on the mesh.", "Tunnelling between branches is in the conductivity, and is left out of the shares of the heat and of the medians. Tunnelling isn't calculated again for any figure in grains, with one isotope or without four-phonon scattering.", "The grains' walls are taken to scatter every phonon.", "Wavevectors q are in the reciprocal axes of the conventional cell.", "The remaining notes are on the crystal's structure and ground state.", "The gap in r²SCAN is typically 20 to 30% too narrow, by our tests."], "values": {"conductivity_W_per_m_K": 3.2, "conductivity_by_axis_W_per_m_K": {"a": 2.2, "b": 2.2, "c": 5.2}, "isotopically_pure_conductivity_W_per_m_K": 3.3, "conductivity_in_100_nm_grains_W_per_m_K": 2.9, "lattice_thermal_diffusivity_mm2_per_s": 1.1, "isochoric_heat_capacity_MJ_per_m3_K": 2.88, "heat_carriers": {"median_free_path_nm": 3.2, "median_speed_km_per_s": 3.0, "median_lifetime_ps": 1.1, "percent_of_heat_capacity_that_carries_half_the_heat": 3.4}, "heat_carriers_along_the_best_direction": {"median_speed_km_per_s": 2.6, "median_lifetime_ps": 0.9, "percent_of_heat_capacity_that_carries_half_the_heat": 3.6}, "heat_carriers_along_the_worst_direction": {"median_speed_km_per_s": 2.1, "median_lifetime_ps": 3.2, "percent_of_heat_capacity_that_carries_half_the_heat": 0.39}, "frequency_below_which_heat_is_carried_cm-1": {"50%": 127, "90%": 432}, "percent_of_heat_by_frequency_cm-1": {"0 to 100": 45, "100 to 200": 21, "200 to 300": 8, "300 to 400": 14, "400 to 500": 5, "500 to 600": 2, "over 600": 4}, "percent_of_heat_by_branch": {"1": 16, "2": 17, "3": 7, "4": 0, "5": 1, "6": 2, "7 to 84": 57}, "modes_that_carry_the_most_heat": [{"branch": 2, "at": "q = (1/7, 0, 1/5)", "equivalent_wavevectors": 12, "frequency_cm-1": 49, "speed_km_per_s": 3.4, "lifetime_ps": 12, "percent_of_heat": 5.3}, {"branch": 2, "at": "q = (1/7, 0, 0)", "equivalent_wavevectors": 6, "frequency_cm-1": 38, "speed_km_per_s": 4.1, "lifetime_ps": 13, "percent_of_heat": 5.1}, {"branch": 1, "at": "q = (1/7, 0, 1/5)", "equivalent_wavevectors": 12, "frequency_cm-1": 47, "speed_km_per_s": 3.7, "lifetime_ps": 7.5, "percent_of_heat": 4.0}, {"branch": 1, "at": "q = (1/7, 0, 0)", "equivalent_wavevectors": 6, "frequency_cm-1": 35, "speed_km_per_s": 3.7, "lifetime_ps": 12, "percent_of_heat": 4.0}, {"branch": 3, "at": "q = (1/7, 0, 0)", "equivalent_wavevectors": 6, "frequency_cm-1": 65, "speed_km_per_s": 6.8, "lifetime_ps": 3.3, "percent_of_heat": 3.6}, {"branch": 1, "at": "q = (0, 0, 1/5)", "equivalent_wavevectors": 2, "frequency_cm-1": 32, "speed_km_per_s": 4.4, "lifetime_ps": 16, "percent_of_heat": 2.3}, {"branch": 2, "at": "q = (0, 0, 1/5)", "equivalent_wavevectors": 2, "frequency_cm-1": 32, "speed_km_per_s": 4.4, "lifetime_ps": 16, "percent_of_heat": 2.3}, {"branch": 3, "at": "q = (0, 0, 1/5)", "equivalent_wavevectors": 2, "frequency_cm-1": 57, "speed_km_per_s": 5.9, "lifetime_ps": 7.2, "percent_of_heat": 1.8}], "heat_capacity_weighted_anharmonic_linewidth_percent_of_frequency": 2.9, "cubic_forces_at_classical_thermal_displacements_percent_of_harmonic": 17, "four_phonon_percent_of_heat_carrying_phonons_scattering": 12, "tunnelling_percent_of_conductivity": 28}, "structure": {"cell": {"a": 6.511, "c": 9.376}, "sites": [["Ba", "2a", 0, 0, 0], ["Si", "2c", "1/3", "2/3", 0], ["Si", "6k", 0.4544, 0.0328, 0.25], ["O", "6k", 0.4024, 0.2567, 0.25], ["O", "12l", 0.1103, 0.4395, 0.107]], "relaxed_in": "r²SCAN", "starting_structure": "a calculated one from the Materials Project"}, "ground_state": {"method": "r²SCAN", "program": "dft", "energy_above_hull_meV_per_atom": 9, "magnetic_order": "none"}, "notes_on_the_results": {"notes": ["The conductivity would be 11% higher without four-phonon scattering, and unchanged in the relaxation-time approximation.", "Our own correction for the longest sound waves, which phono3py's mesh samples poorly, gives 8% of the conductivity.", "A separate calculation of its harmonic spectrum, by frozen waves, found no imaginary mode at its own wavevectors."]}, "run_times": {"this_property": ["Drawing of randomly displaced supercells: 3 s on 4 vCPUs (AMD EPYC).", "r²SCAN single point, 54 runs: from 8 s (84 atoms, 4 k-points) to 49 s (140 atoms, 4 k-points) on 16 vCPUs, summing to 21 min.", "r²SCAN DFPT permittivity and Born charges with their ground state (28 atoms, 48 k-points): 92 s on 16 vCPUs (Intel Xeon).", "phono3py and FourPhonon, phonon Boltzmann transport with three-phonon scattering and randomly sampled four-phonon processes, after a fit of force constants to given forces (28 atoms, 245 three-phonon q-points): 3.2 min on 16 vCPUs (Intel Xeon).", "Together these used 6.9 vCPU-hours."]}}